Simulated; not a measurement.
{"property": "capture of carriers at a defect's level", "host": "rutile SnO₂", "formula": "SnO2", "space_group": "P4_2/mnm", "defect": "Cr on a site of Sn", "symbol": "Cr_Sn", "level": "(+1/0)", "series": ["Capture at the levels of Cr_Sn in rutile SnO₂", "Capture at the (+1/0) level of Cr_Sn in rutile SnO₂, alone and with a neighbouring defect", "Capture at the (+1/0) level of defects on a site of Sn in rutile SnO₂", "Capture at the (+1/0) level of Cr on a cation's site, in several hosts"], "method": "Every value is calculated by DFT, and not measured, in our plane-wave PAW DFT code. Each is under its method's name: the screened hybrid HSE06; DD-r²SCAN, which is r²SCAN with a share of 1/ε∞ = 0.243 of unscreened exact exchange; the middle-range hybrid HISS; or plain r²SCAN, whose gap is too narrow. The cell has 120 sites, on r²SCAN's lattice, with one mean-value k-point and smooth cutoffs centred on 510 eV (HSE06 and HISS) and 540 eV (DD-r²SCAN and r²SCAN). Each charge's start came from a search of many sites, shapes and spins in r²SCAN and HSE06. HSE06 relaxed those starts. To find two states that a downhill path joins, one charge's structure is then given the other charge and relaxed. Each method relaxed both states at those spins, and followed each along the line through the minima, with closed shells kept unpolarised. Lower electronic states were searched for at both minima's structures, and not at the other points. The points take a looser SCF tolerance than the default, which moved a test's energy by under 0.2 meV. Where the carrier leaves its orbital on the defect, the difference of the two curves is extended as a straight line. Levels have Kumagai and Oba's correction (Phys. Rev. B 89, 195205), and count from that method's own band edges. The ions beyond the cell are added, as a second vibration that a point charge displaces, to the relaxation energies, Huang–Rhys factors, light, barriers and cross-sections. Cross-sections follow Alkauskas, Yan and Van de Walle (Phys. Rev. B 90, 075202), on each method's anharmonic curves. All take HSE06's electron–phonon coupling with the bands within 26 meV of the edge, uncorrected for the cell's charge, and a point charge's Sommerfeld factor at HSE06's harmonic mean mass. That analysis is by our own code. There is no spin–orbit coupling, dispersion term, vibrational entropy or narrowing of the gap by vibrations.", "lab_check": {"result": "This kind missed most of the marks that were set before it was compared with measurements. Only its levels passed. The figures are HSE06's, mostly for Si, Ge and GaN, and no gate oxide or silicon nitride was checked.", "levels": "Passed in HSE06 and DD-r²SCAN, and missed in the other two. 55 of 57 were found, and missed by 0.13 eV on average (10% of the gap), and by up to 0.67. DD-r²SCAN's missed by 0.13, HISS's by 0.18 and r²SCAN's by 0.28. Differences within a host missed by 0.14 eV, which is 90% of their mean size, though those over 0.2 eV had the right sign in 93% of pairs. The only three in oxides (Ga₂O₃ and ZnO) were all about 0.4 eV too shallow (34 to 71% of their depth). HSE06's gaps of GaN and AlN are 8% too narrow, and the other hybrids' 5 to 16% too wide. Oxides' gaps may be further off.", "relaxation_energies": "Missed. 20 were too large by 0.17 eV on average (53% of the measured mean), as an offset and not a factor, and the other hybrids' were larger still. In GaN about 0.07 eV of that comes from how the measured ones are defined. Changes within a host were good to 28%, and those over 0.1 eV had the right sign in 96% of pairs. Ten phonon energies were 37% too low, largely as they leave out the ions beyond the cell.", "light": "Missed. All 16 energies were too low, by 0.45 eV on average (17%; DD-r²SCAN's missed by 12% and HISS's by 11%) and by up to 1.3 in ZnO, though changes over 0.2 eV within a host all had the right sign. Ten widths in GaN were within 11% on average, but their order was unreliable.", "cross_sections": "Missed badly. 30 of 44 got a value. The 16 that release under three times their relaxation energy were off by a median factor of 10, and by up to 10⁵. The other 14 were off by a median factor of about 6,000, and by up to 10¹⁰ or more, nearly all too low, as were all 7 at attractive centres.", "barriers": "Missed. The cross-sections' own had a value for only 11, which missed by 0.02 eV on average, or as much as their size. Of the 16 classical barriers on the curves, 8 were under 0.1 eV, and the rest were 0.12 to 2.3 eV. So a high barrier or a small cross-section here doesn't show that the real capture is slow."}, "known_error": "A random sample, of 69 levels of 25 defects, was repeated in HSE06 in a cell about twice as large, at one k-point. In gaps over 2 eV the levels moved by 0.3% of the gap on average, the relaxation energies by 1.5% of their mean and the barriers by 5% of theirs. In narrower gaps those were 1.3%, 7% and 27%, the last mostly in a few cases. Cross-sections typically moved under twofold, but at worst by over 10⁵ (in Ge). By the later, fuller set of those repeats, about one in nine distances between the minima, and one in seven Huang–Rhys factors, moved by 10% or more. Searching 26 crossings in all coordinates changed their barriers by about 20% of their mean, and lowered 5 by over 0.1 eV. In a small cell, VASP's HSE06 repeated 172 sums of the two relaxation energies to 0.3% of their mean in the wider gaps, and to 0.5% in the narrower. In one more it ended in another electronic state, and was 55% higher. A barrier that rests on an extended curve is rough. Searching 47 defects again, with three times the random moves, found a state that was over 0.1 eV lower at 5 of their 154 stable charges (3%), all in oxides.", "definitions": "Q is the mass-weighted distance along the straight line from the higher charge's minimum (x = 0) to the lower's (x = 1). A charge's relaxation energy is its energy at the other's structure above its own minimum. Its phonon energy is from the cell's curvature along Q about that minimum, and its Huang–Rhys factor counts the phonons in its relaxation. A barrier on the curves is the least classical energy at which the two states meet, with the carrier at its band's edge. Tunnelling or a crossing off the line can make a real activation energy far lower, and a repulsive centre's field adds to it. Marcus's is (released − λ)²/4λ, for the mean relaxation energy λ, where the two are within twofold. A capture is inverted if it releases more than the final charge's relaxation energy. Light's energies are vertical ones, between the level and that band's edge. They're given where they lie in the gap and both charges keep the carrier on the defect, and don't show that it glows. A width is at half height, for a Gaussian. It takes one vibration along the line for all those in the cell, and so is narrower than they would give wherever soft and stiff ones both take part. A cross-section is for direct capture by many phonons alone, into one final structure, and is the coefficient over √(3kT/m), with the density-of-states mass. It leaves out capture through excited or hydrogen-like states, other vibrations, Auger capture and light, so a real one can be far larger. The carrier is taken to be in its band, though many oxides trap holes by themselves. A host's atom between the sites, with an empty site beside it, has sometimes just swung aside by about 1 Å, with its bonds whole. A small v is a vacancy.", "notes_with_values_in_HSE06_unless_they_name_another_method": ["Some of these results are doubtful; see the notes after them."], "band_gap_eV": {"HSE06": 2.86, "DD-r²SCAN": 3.99, "HISS": 4.05, "r²SCAN": 1.78}, "level_above_valence_band_eV": {"HSE06": 0.41, "DD-r²SCAN": 0.58, "HISS": 0.44, "r²SCAN": 0.22}, "distance_between_the_minima_u½Å": {"HSE06": 1.63, "DD-r²SCAN": 1.85, "HISS": 2.46, "r²SCAN": 1.13}, "longest_move_of_an_atom_Å": {"HSE06": 0.08, "DD-r²SCAN": 0.1, "HISS": 0.13, "r²SCAN": 0.06}, "part_of_each_relaxation_energy_from_ions_beyond_the_cell_eV": 0.28, "states": [{"charge": 1, "net_spin_μB": 1, "structure_in_HSE06": "One Cr lies on a 6-fold site of Sn, with 6 O at 1.79 to 2.02 Å.", "relaxation_energy_eV": {"HSE06": 0.72, "DD-r²SCAN": 0.73, "HISS": 0.85, "r²SCAN": 0.59}, "phonon_energy_meV": {"HSE06": 38, "DD-r²SCAN": 35, "HISS": 34, "r²SCAN": 48}, "Huang_Rhys_factor": {"HSE06": 15.0, "DD-r²SCAN": 16.0, "HISS": 20.0, "r²SCAN": 10.0}}, {"charge": 0, "net_spin_μB": 2, "structure_in_HSE06": "One Cr lies on a 6-fold site of Sn, with 6 O at 1.93 to 1.96 Å.", "relaxation_energy_eV": {"HSE06": 0.82, "DD-r²SCAN": 0.9, "HISS": 1.13, "r²SCAN": 0.65}, "phonon_energy_meV": {"HSE06": 41, "DD-r²SCAN": 38, "HISS": 34, "r²SCAN": 49}, "Huang_Rhys_factor": {"HSE06": 17.0, "DD-r²SCAN": 20.0, "HISS": 29.0, "r²SCAN": 11.0}}], "electron_capture": {"reaction": "Cr_Sn(+1) + e⁻ → Cr_Sn(0)", "centre": "attractive", "energy_released_eV": {"HSE06": 2.45, "DD-r²SCAN": 3.4, "HISS": 3.61, "r²SCAN": 1.56}, "Marcus's_barrier_eV": {"HSE06": 0.91, "DD-r²SCAN": 2.05, "HISS": 1.73, "r²SCAN": 0.36}, "emitted_light_eV": {"HSE06": 1.62, "DD-r²SCAN": 2.51, "HISS": 2.48, "r²SCAN": 0.91}, "its_width_at_0_K_eV": {"HSE06": 0.51, "DD-r²SCAN": 0.53, "HISS": 0.56, "r²SCAN": 0.48}, "doubts_on_the_cross_section": "The coupling along the line is very weak, as it is where symmetry forbids it, so other vibrations, or a band just past the edge, may carry the capture. An attractive centre often captures much faster through its hydrogen-like states.", "direct_multiphonon_cross_section_at_300_K_cm²": {"HSE06": 2.2e-24, "DD-r²SCAN": "under 1e-24", "HISS": "under 1e-24", "r²SCAN": 3.8e-21}, "in_HSE06": {"coupling_eV_per_u½Å": 0.0003, "coupling_taken_at": "Cr_Sn(0)", "Sommerfeld_factor_at_300_K": 7.0, "coefficient_at_300_K_cm³_per_s": 5.5e-17, "cross_section_cm²": {"150 K": "under 1e-24", "450 K": 1.6e-23}, "its_activation_energy_near_300_K_eV": 0.11}}, "hole_capture": {"reaction": "Cr_Sn(0) + h⁺ → Cr_Sn(+1)", "centre": "neutral", "energy_released_eV": {"HSE06": 0.41, "DD-r²SCAN": 0.58, "HISS": 0.44, "r²SCAN": 0.22}, "barrier_on_the_curves_eV": {"HSE06": 0.04, "DD-r²SCAN": 0.01, "HISS": 0.06, "r²SCAN": 0.07}, "Marcus's_barrier_eV": {"HSE06": 0.04, "DD-r²SCAN": 0.02, "HISS": 0.08, "r²SCAN": 0.07}, "absorbed_light_that_frees_the_carrier_eV": {"HSE06": 1.24, "DD-r²SCAN": 1.48, "HISS": 1.57, "r²SCAN": 0.87}, "doubts_on_the_cross_section": "The coupling along the line is very weak, as it is where symmetry forbids it, so other vibrations, or a band just past the edge, may carry the capture.", "direct_multiphonon_cross_section_at_300_K_cm²": {"HSE06": 1.3e-18, "DD-r²SCAN": 4.7e-18, "HISS": 1.1e-18, "r²SCAN": 1.9e-19}, "its_range_among_the_hybrids_in_decades": 0.6, "in_HSE06": {"coupling_eV_per_u½Å": 0.0008, "coupling_taken_at": "Cr_Sn(+1)", "Sommerfeld_factor_at_300_K": 1.0, "coefficient_at_300_K_cm³_per_s": 1.3e-11, "cross_section_cm²": {"150 K": 1.7e-18, "450 K": 1.2e-18}, "its_activation_energy_near_300_K_eV": -0.01}}, "agreement_between_methods": {"the_level_lies": {"in the gap's lower half": "HSE06, DD-r²SCAN, HISS and r²SCAN"}, "the_lower_barrier_on_the_curves_is": {"the hole's": "HSE06, DD-r²SCAN, HISS and r²SCAN"}, "the_electron's_capture_is": {"inverted": "HSE06, DD-r²SCAN, HISS and r²SCAN"}, "the_hole's_capture_is": {"not inverted": "HSE06, DD-r²SCAN, HISS and r²SCAN"}, "range_of_λ_among_the_hybrids_as_percent_of_its_mean": 26}, "atoms_in_HSE06": {"orbital_that_takes_the_carrier": "By Löwdin's projections at x = 0.5 and one k-point, which can make like atoms differ, it has 59% on Cr1 (mostly d), 7% on O3 (mostly p), 7% on O2 (mostly p), 7% on O4 (mostly p) and 7% on O5 (mostly p), and 1% on the half of the atoms that is furthest from the defect.", "bonds_and_near_distances_that_change_most_Å_from_+1_to_0": ["O1–Cr1 1.786 → 1.931", "O1–Sn2 2.210 → 2.109", "Sn1–O1 2.209 → 2.109", "O6–Cr1 2.016 → 1.931", "O3–Cr1 1.890 → 1.955", "O2–Cr1 1.889 → 1.954"], "columns": "atom | place at x = 0, in Å from the defect's middle | move to x = 1, in Å | moments at x = 0 and 1, in μB | Bader charges likewise", "nearest_atoms": ["O2 | 0.81 -0.93 1.44 | 0.02 -0.02 0.06 | -0.04 0.01 | -1.17 -1.25", "O3 | 0.81 -0.93 -1.44 | 0.02 -0.02 -0.06 | -0.04 0.01 | -1.17 -1.25", "O4 | -0.93 0.81 1.44 | -0.02 0.02 0.06 | -0.04 0.01 | -1.17 -1.25", "O5 | -0.93 0.81 -1.44 | -0.01 0.02 -0.06 | -0.04 0.01 | -1.17 -1.25", "Sn1 | 2.32 2.32 1.62 | -0.03 -0.04 -0.03 | 0.00 0.00 | 2.62 2.62", "Sn2 | 2.32 2.32 -1.62 | -0.03 -0.04 0.03 | 0.00 0.00 | 2.62 2.62"]}, "curves_in_HSE06": {"columns": "x | Q in u½Å | the cell's energy in eV above its own minimum, of Cr_Sn(+1) | of Cr_Sn(0). Brackets mark a point that the curve leaves out, as one charge's electrons are changing their state there or before it, and a dash one that wasn't obtained.", "points": ["-2.08 | -3.39 | 2.643 | (5.551)", "-1.60 | -2.60 | 1.434 | 4.043", "-1.09 | -1.79 | 0.627 | 2.537", "-0.56 | -0.91 | 0.152 | 1.356", "0.00 | 0.00 | 0.000 | 0.543", "0.25 | 0.41 | 0.029 | 0.302", "0.50 | 0.82 | 0.112 | 0.133", "1.00 | 1.63 | 0.435 | 0.000", "1.51 | 2.47 | 0.975 | 0.139", "2.06 | 3.37 | (1.118) | 0.604", "2.61 | 4.26 | – | 1.410", "3.17 | 5.17 | – | 2.615"]}, "host_crystal": {"primitive_cell_Å": ["0.0000 0.0000 3.2007", "4.7596 0.0000 0.0000", "0.0000 4.7596 0.0000"], "supercell_matrix": [[-2, 2, -1], [2, -1, -2], [-2, -2, 1]], "nearest_image_Å": 12.4, "means_over_directions_in_r²SCAN": {"optical_permittivity": 4.12, "static_permittivity": 11.2, "mean_longitudinal_optical_phonon_meV": 79}, "masses_of_one_band_and_valley_in_HSE06": {"electron": {"density_of_states": 0.23, "harmonic_mean": 0.23}, "hole": {"density_of_states": 1.4, "harmonic_mean": 1.4}}}, "notes_on_the_results": {"notes_with_values_in_HSE06_unless_they_name_another_method": ["In the search for starts Cr_Sn(+1) had another spin within 0.1 eV, so its spin is undecided.", "In r²SCAN the curves leave out one or more points at or between the minima, from where the energy or slope breaks from their trend, so barriers beyond that are less sure."]}, "run_times": ["HSE06 relaxation and search for lower electronic states in our DFT code, 3 runs (120 atoms): 27 to 34 s each on one H100.", "HSE06 in our DFT code: both charges' relaxations, the points of both curves, and the searches for lower electronic states (120 atoms): 237 s on one H100.", "HSE06 relaxation of the perfect supercell, and band edges in the primitive cell, in our DFT code (120 atoms): 16 s on one H200.", "HSE06 electron–phonon couplings with the band edges in our DFT code (120 atoms): 132 s on one H100.", "DD-r²SCAN in our DFT code: both charges' relaxations, the points of both curves, and the searches for lower electronic states (120 atoms): 309 s on one H100.", "DD-r²SCAN relaxation of the perfect supercell, and band edges in the primitive cell, in our DFT code (120 atoms): 12 s on one H200.", "HISS in our DFT code: both charges' relaxations, the points of both curves, and the searches for lower electronic states (120 atoms): 273 s on one H100.", "HISS relaxation of the perfect supercell, and band edges in the primitive cell, in our DFT code (120 atoms): 22 s on one H200.", "r²SCAN in our DFT code: both charges' relaxations, the points of both curves, and the searches for lower electronic states (120 atoms): 775 s on 32 vCPUs (AMD EPYC 9755).", "r²SCAN relaxation of the perfect supercell, and band edges in the primitive cell, in our DFT code (120 atoms): 14 s on 32 vCPUs (Intel Xeon)."]}